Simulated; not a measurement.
{"formula": "CuCl", "space_group": "F-43m", "property": "the elastic constants, and the bulk, shear and Young's moduli", "method": {"name": "small strains, starting from the crystal as relaxed in r²SCAN+rVV10", "program": "our DFT code", "run_in": "r²SCAN+rVV10", "as_run": ["Our DFT code strained the relaxed crystal, in r²SCAN+rVV10."], "in_general": "The cell is strained slightly along each independent direction, its atoms are relaxed, and the elastic constants are read from the stresses, in the ground state's own method and magnetic order. The moduli are Hill's means for a dense polycrystal at 0 K. They say how a perfect crystal gives at first, and nothing of when it yields or breaks. Our DFT code, VASP or ABINIT gives the forces and stresses, and our own scripts fit the constants to them. Outside our DFT code they also relax the atoms, and they correct VASP's stress for its cutoff."}, "notes": ["Our DFT code strained the relaxed crystal, in r²SCAN+rVV10."], "values": {"bulk_modulus_in_GPa": 61, "shear_modulus_in_GPa": 8, "Young's_modulus_in_GPa": 23}, "structure": {"cell": {"a": 5.324}, "sites": [["Cu", "4a", 0, 0, 0], ["Cl", "4c", 0.25, 0.25, 0.25]], "relaxed_in": "r²SCAN+rVV10", "starting_structure": "a measured one from the Crystallography Open Database"}, "notes_on_the_results": {"notes": ["Elastic constants in GPa (atoms relaxed under strains of about 1%): C₁₁ = 67.1, C₁₂ = 58.0, C₄₄ = 11.2.", "A polycrystal, by Hill's mean: bulk modulus 61.0 GPa, shear modulus 7.8 GPa, Young's modulus 22.5 GPa, Poisson's ratio 0.44."]}, "run_times": {"this_calculation": ["Our DFT code, r²SCAN+rVV10 relaxation in a fixed cell for the elastic constants, 2 runs (2 atoms, 11×11×11 k-mesh, 3 steps): 18 to 23 s each on 4 vCPUs (Intel Xeon)."]}}